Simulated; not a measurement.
{"formula": "Ag2HgF6", "space_group": "P-1", "property": "effective masses", "method": {"name": "r²SCAN+rVV10 without spin–orbit coupling or phonons, as the bare bands' conductivity masses, averaged over each edge's carriers at 300 K", "program": "The DFT code and BoltzTraP2 26.3.1"}, "notes": ["A carrier's mass is the harmonic mean over directions.", "The distance to the next band is the least at one k-point, among the states within 0.1 eV of the edge.", "Spin–orbit coupling on its heavy atoms can change the masses markedly.", "The moments are held in their order, which a real crystal may have lost at 300 K. Another order, even of nearly the same energy, can halve or double a heavy mass.", "Values are capped at 50 mₑ. A heavier mass is only rough, and the interpolation's noise can make it far too light.", "The remaining notes are on the crystal's structure and ground state.", "Without a U, the gap in r²SCAN+rVV10 of a compound with moments on an open d shell can be several times too narrow.", "r²SCAN+rVV10 can choose the wrong magnetic order, or give one to a crystal that really has none."], "caution": "Some of these results are doubtful; see the notes after them.", "structure": {"cell": {"a": 4.119, "b": 5.575, "c": 6.473, "alpha": 111.64, "beta": 106.82, "gamma": 95.2}, "sites": [["Ag", "2i", 0.382, 0.2892, 0.6735], ["Hg", "1a", 0, 0, 0], ["F", "2i", 0.129, 0.7834, 0.3335], ["F", "2i", 0.2189, 0.31, 0.3456], ["F", "2i", 0.4724, 0.7551, 0.0104]], "relaxed_in": "r²SCAN+rVV10", "starting_structure": "a calculated one from the Alexandria database"}, "values": {"electron_mass_mₑ": 3.4, "electron_masses_by_direction_mₑ": {"at 13° from the normal to the bc plane": 1.5, "along c": 5.1, "normal to the ac plane": "over 50"}, "electron_density_of_states_mass_mₑ": 6.7, "effective_density_of_conduction_states_at_300_K_per_cm3": 4.4e+20, "distance_to_the_next_conduction_band_of_its_spin_eV": 0.04, "hole_mass_mₑ": 2.1, "hole_masses_by_direction_mₑ": {"at 9° from a": 0.84, "at 18° from the normal to the ab plane": 4.5, "at 9° from the normal to the ac plane": 37}, "hole_density_of_states_mass_mₑ": 5.7, "effective_density_of_valence_states_at_300_K_per_cm3": 3.4e+20, "distance_to_the_next_valence_band_of_its_spin_eV": 0.0}, "ground_state": {"method": "r²SCAN+rVV10", "program": "dft", "energy_above_hull_meV_per_atom": 51, "magnetic_order": "antiferromagnetic"}, "notes_on_the_results": {"notes": ["Electrons: 1.47 mₑ at 13° from the normal to the bc plane, 5.11 along c and 78 normal to the ac plane, with a harmonic mean of 3.38. Their density-of-states mass, with all bands and valleys, is 6.72 mₑ. At the edge's own wavevector, the next band of its spin lies 0.14 eV higher. Among the states within 0.1 eV of the edge, that vertical distance falls to about 0.04 eV.", "The gap of these bands, 0.86 eV, is well under HSE06's, 2.60, so their edges may be other states than the real ones, or have other shapes.", "The magnetic cell is twice as large as the crystal's primitive cell. That folds the bands, so the next band can be the same one, brought from another wavevector.", "The remaining notes are on the crystal's structure and ground state.", "The crystal's relaxation began in space group C2/m with 9 atoms in the primitive cell, and didn't keep that symmetry."], "on_the_method": {"known_error": "We have no test on magnets or on bands as narrow as its electrons', whose masses depend strongly on the functional, and whose real carriers often hop as small polarons."}}, "run_times": {"this_property": ["r²SCAN+rVV10 single point with band energies, 6 runs (18 atoms, 240 k-points, spin-polarised): from 93 s (bands at 2 k-points) to 5.0 min (bands at 320 k-points) on 16 vCPUs (Intel Xeon), summing to 18 min.", "BoltzTraP2, band interpolation and Boltzmann transport (18 atoms, 8 bands, 643 irreducible k-points): 10 s on 4 vCPUs (AMD EPYC).", "Together these used 4.9 vCPU-hours."]}}